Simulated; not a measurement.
{"formula": "CsZn4(BO3)3", "space_group": "P2/c", "property": "effective masses", "method": {"name": "r²SCAN without spin–orbit coupling or phonons, as the bare bands' conductivity masses, averaged over each edge's carriers at 300 K", "program": "The DFT code and BoltzTraP2 26.3.1", "known_error": "We have no test on bands as narrow as its holes', whose masses depend strongly on the functional, and whose real carriers often hop as small polarons, while in our tests the electrons' masses of 12 semiconductors were 8% off HSE06's."}, "notes": ["A carrier's mass is the harmonic mean over directions.", "The distance to the next band is the least at one k-point, among the states within 0.1 eV of the edge.", "Coordinates of k are in the reciprocal axes of the conventional cell.", "The remaining notes are on the crystal's structure and ground state.", "The gap in r²SCAN is typically 20 to 30% too narrow, by our tests."], "structure": {"cell": {"a": 6.859, "b": 5.015, "c": 12.951, "beta": 92.51}, "sites": [["Cs", "2e", 0, 0.24, 0.25], ["Zn", "4g", 0.212, 0.3333, 0.5609], ["Zn", "4g", 0.4867, 0.1468, 0.1263], ["B", "2f", 0.5, 0.6517, 0.25], ["B", "4g", 0.193, 0.1534, 0.958], ["O", "2f", 0.5, 0.3753, 0.25], ["O", "4g", 0.044, 0.2482, 0.8981], ["O", "4g", 0.271, 0.1017, 0.4426], ["O", "4g", 0.2769, 0.2981, 0.04], ["O", "4g", 0.4055, 0.2107, 0.6707]], "relaxed_in": "r²SCAN", "starting_structure": "a calculated one from the Materials Project"}, "values": {"electron_mass_mₑ": 0.47, "electron_masses_by_direction_mₑ": {"at 10° from [101]": 0.51, "across that direction": 0.45}, "electron_density_of_states_mass_mₑ": 0.46, "effective_density_of_conduction_states_at_300_K_per_cm3": 7.9e+18, "conduction_bottom_at": "Γ", "distance_to_the_next_conduction_band_eV": 0.85, "hole_mass_mₑ": 4.3, "hole_masses_by_direction_mₑ": {"normal to the bc plane": 2.4, "along b": 4.2, "along c": 21}, "hole_density_of_states_mass_mₑ": 7.0, "effective_density_of_valence_states_at_300_K_per_cm3": 4.7e+20, "valence_top_at": "zone-boundary point k = (0.5, 0.5, 0)", "distance_to_the_next_valence_band_eV": 0.0}, "ground_state": {"method": "r²SCAN", "program": "dft", "energy_above_hull_meV_per_atom": 2, "magnetic_order": "none"}, "run_times": {"this_property": ["r²SCAN single point with band energies, 6 runs (34 atoms, 24 k-points): from 9 s (bands at 12 k-points) to 47 s (bands at 282 k-points) on 16 vCPUs (AMD EPYC), summing to 3.2 min.", "BoltzTraP2, band interpolation and Boltzmann transport (34 atoms, 7 bands, 551 irreducible k-points): 17 s on 4 vCPUs (Intel Xeon).", "Together these used 52 vCPU-minutes."]}}